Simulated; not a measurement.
{"formula": "MgAu4In", "space_group": "Cmmm", "property": "Bader charges", "method": {"name": "r²SCAN, with Bader's analysis of the density", "program": "our DFT code", "known_error": "In our tests on over 100 crystals, our DFT code's and VASP's mean charges of an element differed by 0.01 e in the median, and by about 0.3 e at most, in perchlorates, where our DFT code's match a calculation with all the electrons."}, "notes": ["Sites are numbered by element in the order of the structure's list, and are given only where an element's atoms differ by 0.05 e or more.", "A Bader charge is not an oxidation state: in a salt it's usually smaller, and in an alloy it also counts how the atoms share the space.", "Our own script averages the atoms' charges, and gives any maximum of the density on a bond between two like atoms of a non-metal or metalloid to those atoms.", "Electrons between the atoms, as in an electride, count as an atom's unless the density has a maximum there.", "The values leave out spin–orbit coupling."], "structure": {"cell": {"a": 5.007, "b": 8.778, "c": 4.993}, "sites": [["Mg", "2a", 0, 0, 0], ["Au", "4i", 0, 0.3351, 0], ["Au", "4j", 0, 0.1625, 0.5], ["In", "2c", 0.5, 0, 0.5]], "relaxed_in": "r²SCAN", "starting_structure": "a calculated one from the Alexandria database"}, "values": {"mean_charges_e": {"Mg": 1.65, "Au": -0.64, "In": 0.9}, "charges_of_unlike_sites_e": {"Au1": -0.68, "Au2": -0.59}, "mean_basin_volumes_Å3": {"Mg": 5.8, "Au": 22.1, "In": 15.4}}, "ground_state": {"method": "r²SCAN", "program": "our DFT code", "energy_above_hull_meV_per_atom": 36, "magnetic_order": "none"}, "notes_on_the_results": {"notes": ["The remaining notes are on the crystal's structure and ground state.", "The crystal's relaxation began in space group C2/m with 6 atoms in the primitive cell, and ended within 0.03 Å of the higher symmetry of space group Cmmm."]}, "run_times": {"this_property": ["Our DFT code, r²SCAN single point with Bader charges (6 atoms, 800 k-points): 18 s on 4 vCPUs (AMD EPYC)."]}}